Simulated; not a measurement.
{"formula": "BaBi2O4", "space_group": "C2/m", "property": "electronic permittivity and Born charges", "method": {"name": "HSE06 perturbation theory, with the ions held, on the structure from r²SCAN+rVV10", "program": "dft", "known_error": "In our tests of HSE06 on 19 crystals without moments, the electronic permittivity was typically 2% from the measured one, and at worst 35% too low."}, "notes": ["The indices and the reflectance, at normal incidence, hold well below the gap and above the vibrations, and the polarisability is by Clausius and Mossotti's relation. A single permittivity is a mean over directions, and the single index and the reflectance follow from the mean electronic permittivity. The principal indices are listed lowest first, and the birefringence is their spread.", "Tensors have x along a and y in the plane of a and b, and a Born tensor is that of the atom at its site's listed position, with a row for each direction of the field. An element's sites are numbered in the structure's order.", "The structure's stability wasn't tested in HSE06.", "The values leave out spin–orbit coupling.", "The remaining notes are on the crystal's structure and ground state.", "Without spin–orbit coupling, a wide gap in r²SCAN+rVV10 of an oxide of Bi is typically within about 10% of the measured edge of absorption.", "With spin–orbit coupling a gap in r²SCAN+rVV10 is usually too narrow, so it needn't be nearer the real one than the gap without."], "caution": "The crystal's structure or ground state is in some doubt; see the notes after the results.", "structure": {"cell": {"a": 19.615, "b": 4.425, "c": 6.076, "beta": 91.65}, "sites": [["Ba", "4i", 0.232, 0, 0.2672], ["Bi", "4i", 0.0993, 0, 0.8142], ["Bi", "4i", 0.4296, 0, 0.736], ["O", "4i", 0.0843, 0, 0.165], ["O", "4i", 0.2022, 0, 0.8403], ["O", "4i", 0.3367, 0, 0.5785], ["O", "4i", 0.4033, 0, 0.0739]], "relaxed_in": "r²SCAN+rVV10", "starting_structure": "a calculated one, made by putting other elements into a structure from the Materials Project or the Crystallography Open Database and relaxing it with the learned potential PET-OMat"}, "values": {"electronic_permittivity": 4.46, "refractive_index": 2.11, "principal_refractive_indices": [2.034, 2.072, 2.226], "birefringence": 0.192, "reflectance_below_the_gap": 0.128, "electronic_polarisability_Å3_per_formula_unit": 16.9, "electronic_permittivity_tensor": [[4.16, 0, 0.05], [0, 4.96, 0], [0.05, 0, 4.28]], "born_charges_e": [{"site": "Ba", "mean": 2.83, "tensor": [[3.09, 0, 0.15], [0, 2.83, 0], [0.09, 0, 2.58]]}, {"site": "Bi1", "mean": 3.52, "tensor": [[2.87, 0, -0.3], [0, 4.82, 0], [-0.51, 0, 2.86]]}, {"site": "Bi2", "mean": 3.46, "tensor": [[2.54, 0, 0.5], [0, 4.63, 0], [0.61, 0, 3.21]]}, {"site": "O1", "mean": -2.65, "tensor": [[-1.38, 0, 0.34], [0, -4.27, 0], [0.13, 0, -2.29]]}, {"site": "O2", "mean": -2.19, "tensor": [[-3.04, 0, -0.3], [0, -1.81, 0], [0.31, 0, -1.73]]}, {"site": "O3", "mean": -2.3, "tensor": [[-2.87, 0, -0.48], [0, -1.89, 0], [-0.95, 0, -2.15]]}, {"site": "O4", "mean": -2.66, "tensor": [[-1.2, 0, 0.09], [0, -4.31, 0], [0.32, 0, -2.47]]}]}, "ground_state": {"method": "r²SCAN+rVV10", "program": "dft", "energy_above_hull_meV_per_atom": 0, "magnetic_order": "none"}, "notes_on_the_results": {"notes": ["The field's k-mesh was a little too coarse. So the response is corrected by two thirds of the change that r²SCAN shows from that mesh to a converged one, since HSE06's electronic permittivity changed by about that share in our tests. Uncorrected, its mean is 4.40.", "Light that passes straight through the layers has indices of 2.067 and 2.226, which differ by 0.159.", "The remaining notes are on the crystal's structure and ground state.", "The crystal's relaxation moved far from the starting structure."]}, "run_times": {"this_property": ["HSE06 single point (14 atoms, 15 k-points): 43 s on 16 vCPUs (AMD EPYC).", "HSE06 DFPT permittivity and Born charges with their ground state (14 atoms, 15 k-points): 5.2 min on 16 vCPUs (Intel Xeon).", "r²SCAN DFPT permittivity and Born charges with their ground state, 2 runs (14 atoms): 41 s (15 k-points) and 5.7 min (36 k-points, 240-point k-mesh for the field's response in a reduced basis) on 16 vCPUs.", "Together these used 3.3 vCPU-hours."]}}